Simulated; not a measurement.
{"material": "CuAu(101) on K-ended KMgF₃(001) (cubic perovskite structure)", "family": "metal films on oxides and halides", "design": {"metal": "CuAu(101)", "substrate": "KMgF3(001):K"}, "interface": "CuAu(101) on K-ended KMgF₃(001) (cubic perovskite structure)", "metal_structure": "L1₀", "model": "A clean film on a clean face, at 0 K. It is strained to a common cell with at least six of its atoms to a layer, and never to a smaller one or a multiple of that, even where the two lattices match, so it usually meets the face at many different sites. The work of adhesion is the work to part them, or twice the metal's surface energy if that is less. The contact angle follows from it by the Young–Dupré equation.", "method": "r²SCAN+rVV10 with PAW, in the DFT code. The learned potential PET-MAD searched for the face's reconstruction and the film's placing, and DFT relaxed the lowest that it found, with the ceramic's lower half held and the film's outer layers rigid. There is no dipole correction. Each material's crystal, the ceramic's surface energy and the metal's were calculated once beforehand, and aren't among this design's timed runs. The crystals are from the DFT code, and a surface energy whose method isn't given above is from the DFT code.", "check_against_measurements": {"summary": "The work of adhesion was compared with published wetting, mostly read at second hand (Harding 1970, Ogino 1973, Li 1992, Gladkikh 2015, and others). Nearly all is of liquid drops, whose works were divided by 0.78, the median ratio of the liquids' measured tensions to the calculated surface energies. On 46 pairs, changes were 0.73 J/m² off, against 0.84 for predicting none, but changes of substrate alone were no better than predicting none, and Fe, Co and Ni on silica came out about 1 J/m² too low. So the least change is supported only for a change of metal. A single contact angle, fitted to all pairs, does better, at 0.60. Pairs that reacted in the laboratory were left out, though some are allowed here, such as Ti on MgO. The angle was not scored, and the height and the barrier are unchecked. Three pairs that were found later, on Y₂O₃ and BaTiO₃, were missed by 0.4 to 0.6 J/m², and leave those figures nearly as they are. Only 16 of the listed crystals were compared, so the rest are unchecked, as are films of Sb, Bi and compounds.", "properties": {"work of adhesion": {"bar": "missed, with an error in a change of 0.73 J/m² where at most 0.45 was allowed, and 73% of signs right where 80% were needed", "least_change_taken_as_resolved": "0.8 J/m²"}}, "failed": {"a work of adhesion's change between two substrates": "an error in a change of 0.68 J/m², against a bar of 0.45 and 0.60 for predicting no change"}}, "warnings": ["This face's ending names its highest atoms, or an ionic crystal's highest cation, which needn't make up its whole outer plane.", "The film is perfectly ordered, and none of its elements is let gather at a face. Its contact angle is only formal."], "work_of_adhesion_J_per_m2": 0.34, "work_to_part_J_per_m2": 0.34, "work_to_part_before_sides_relax_J_per_m2": 0.36, "work_to_part_by_PET_MAD_J_per_m2": 0.13, "given_back_as_sides_relax_J_per_m2": {"film": 0.01, "ceramic": 0.01}, "contact_angle_degrees": 139, "metal_surface_energy_J_per_m2": 1.41, "ceramic_surface_energy_mean_of_both_faces_J_per_m2": 0.71, "first_layer_above_highest_ceramic_atom_angstrom": 2.97, "first_layer_to_nearest_ceramic_atom": {"Au–K": {"least_angstrom": 3.42, "mean_angstrom": 3.5, "film_atoms": 6, "film_atoms_near_the_least": 6, "near_means_within_angstrom": 0.35}, "Au–F": {"least_angstrom": 3.3, "mean_angstrom": 3.41, "film_atoms": 6, "film_atoms_near_the_least": 6, "near_means_within_angstrom": 0.35}, "Au–Mg": {"least_angstrom": 5.15, "mean_angstrom": 5.22, "film_atoms": 6, "film_atoms_near_the_least": 6, "near_means_within_angstrom": 0.35}, "Cu–K": {"least_angstrom": 3.21, "mean_angstrom": 3.54, "film_atoms": 6, "film_atoms_near_the_least": 3, "near_means_within_angstrom": 0.35}, "Cu–F": {"least_angstrom": 2.88, "mean_angstrom": 3.42, "film_atoms": 6, "film_atoms_near_the_least": 3, "near_means_within_angstrom": 0.35}, "Cu–Mg": {"least_angstrom": 4.89, "mean_angstrom": 5.27, "film_atoms": 6, "film_atoms_near_the_least": 3, "near_means_within_angstrom": 0.35}}, "in_the_top_angstrom_of_a_cell_of_the_bare_face": "1 F and 1 K", "area_angstrom2": 78.5, "film_principal_strains": [0.0294, -0.0153], "angle_as_laid_between_film_shortest_in_plane_bond_and_face_shortest_repeat_degrees": 14.0, "k_mesh": [5, 2, 1], "electron_barrier_with_HSE06_edges_eV": 5.54, "ceramic_HSE06_gap_on_its_mesh_eV": 9.71, "barrier_range_over_the_middle_atoms_eV": 0.13, "barrier_definition": "The bulk's HSE06 conduction edge, lined up on the electrostatic potential at the slab's middle atoms, less the slab's r²SCAN+rVV10 Fermi level. The range is the span of those atoms' line-ups. That span is between single sites of a thin, relaxed slab, and isn't the mean's error. In 173 test designs the innermost atoms alone moved the mean by at most about 0.25 eV.", "crystals": ["KMgF₃ is indexed in Pm-3m, with a = 3.962 Å, as DFT relaxed it. It started from the Crystallography Open Database's entry 9006966, which PET-MAD relaxed first.", "CuAu is indexed in P4/mmm, with a = 2.845 Å, c = 3.533 Å, as DFT relaxed it. It started from the Crystallography Open Database's entry 9004223, which PET-MAD relaxed first."], "structure_relaxed_by_PET_MAD": {"cell_angstrom": [[3.962, 3.962, 0.0], [-11.886, 7.924, 0.0], [0.0, 0.0, 30.88]], "elements": ["K", "K", "K", "K", "K", "F", "F", "F", "F", "F", "Mg", "Mg", "Mg", "Mg", "Mg", "F", "F", "F", "F", "F", "F", "F", "F", "F", "F", "K", "K", "K", "K", "K", "F", "F", "F", "F", "F", "Mg", "Mg", "Mg", "Mg", "Mg", "F", "F", "F", "F", "F", "F", "F", "F", "F", "F", "K", "K", "K", "K", "K", "F", "F", "F", "F", "F", "Mg", "Mg", "Mg", "Mg", "Mg", "F", "F", "F", "F", "F", "F", "F", "F", "F", "F", "Cu", "Cu", "Cu", "Cu", "Cu", "Cu", "Au", "Au", "Au", "Au", "Au", "Au", "Cu", "Cu", "Cu", "Cu", "Cu", "Cu", "Au", "Au", "Au", "Au", "Au", "Au", "Cu", "Cu", "Cu", "Cu", "Cu", "Cu", "Au", "Au", "Au", "Au", "Au", "Au", "Cu", "Cu", "Cu", "Cu", "Cu", "Cu", "Au", "Au", "Au", "Au", "Au", "Au"], "positions_angstrom": [[-7.912, 7.915, 15.416], [-3.96, 3.96, 15.408], [-3.957, 7.922, 15.432], [-11.871, 7.911, 15.422], [0.012, 3.954, 15.451], [-5.936, 5.943, 15.5], [-1.982, 1.991, 15.522], [-1.972, 5.941, 15.492], [-5.942, 9.909, 15.488], [1.998, 1.97, 15.498], [-5.937, 5.941, 13.519], [-1.976, 1.981, 13.533], [-1.974, 5.94, 13.522], [-5.939, 9.904, 13.516], [1.986, 1.98, 13.525], [-7.919, 5.941, 13.486], [0.007, 5.94, 13.493], [-3.957, 5.94, 13.487], [-7.92, 9.903, 13.482], [0.003, 1.98, 13.503], [-5.938, 7.922, 13.487], [-1.976, 3.958, 13.494], [-1.976, 7.922, 13.488], [-9.902, 7.923, 13.484], [1.986, 3.962, 13.506], [-7.922, 7.923, 11.523], [-3.957, 3.957, 11.524], [-3.957, 7.92, 11.525], [0.001, -0.0, 11.525], [0.004, 3.96, 11.53], [-5.94, 5.941, 11.512], [-1.977, 1.978, 11.517], [-1.977, 5.94, 11.513], [-5.943, 9.906, 11.51], [1.978, 1.984, 11.514], [-5.943, 5.943, 9.528], [-1.981, 1.981, 9.528], [-1.981, 5.943, 9.528], [-5.943, 9.905, 9.528], [1.981, 1.981, 9.528], [-7.924, 5.943, 9.528], [0.0, 5.943, 9.528], [-3.962, 5.943, 9.528], [-7.924, 9.905, 9.528], [0.0, 1.981, 9.528], [-5.943, 7.924, 9.528], [-1.981, 3.962, 9.528], [-5.943, 3.962, 9.528], [-9.905, 7.924, 9.528], [1.981, 3.962, 9.528], [-7.924, 7.924, 7.5], [-3.962, 3.962, 7.5], [-3.962, 7.924, 7.5], [0.0, 0.0, 7.5], [0.0, 3.962, 7.5], [-5.943, 5.943, 7.549], [-1.981, 1.981, 7.549], [-1.981, 5.943, 7.549], [-5.943, 9.905, 7.549], [-9.905, 9.905, 7.549], [-5.943, 5.943, 5.614], [-1.981, 1.981, 5.614], [-1.981, 5.943, 5.614], [-5.943, 9.905, 5.614], [-9.905, 9.905, 5.614], [-7.924, 5.943, 5.5], [0.0, 5.943, 5.5], [-3.962, 5.943, 5.5], [-7.924, 9.905, 5.5], [0.0, 1.981, 5.5], [-5.943, 7.924, 5.5], [-1.981, 3.962, 5.5], [-5.943, 3.962, 5.5], [-9.905, 7.924, 5.5], [1.981, 3.962, 5.5], [-2.155, 2.214, 18.659], [-5.457, 5.518, 18.702], [-8.76, 8.819, 18.757], [-0.164, 4.185, 18.793], [-3.463, 7.484, 18.797], [-6.768, 10.79, 18.741], [0.46, 1.579, 18.641], [-2.836, 4.881, 18.644], [-6.141, 8.181, 18.647], [2.439, 3.56, 18.645], [-0.858, 6.859, 18.65], [-8.121, 6.199, 18.649], [-0.841, 0.901, 20.901], [-4.144, 4.206, 20.898], [-7.448, 7.506, 20.906], [1.139, 2.879, 20.911], [-2.16, 6.179, 20.914], [-5.462, 9.482, 20.911], [-1.51, 3.537, 20.948], [-4.811, 6.842, 20.955], [-8.106, 10.15, 20.953], [0.486, 5.53, 20.948], [-6.78, 4.869, 20.955], [-10.09, 8.165, 20.953], [-2.783, 2.84, 23.164], [-6.084, 6.142, 23.164], [-9.386, 9.444, 23.164], [-0.802, 4.821, 23.164], [-4.103, 8.123, 23.164], [-7.405, 11.425, 23.164], [-0.141, 2.18, 23.164], [-3.443, 5.482, 23.164], [-6.745, 8.783, 23.164], [1.84, 4.161, 23.164], [-1.462, 7.463, 23.164], [-8.726, 6.802, 23.164], [-1.484, 1.541, 25.38], [-4.785, 4.843, 25.38], [-8.087, 8.145, 25.38], [0.498, 3.522, 25.38], [-2.804, 6.824, 25.38], [-6.106, 10.126, 25.38], [-2.144, 4.182, 25.38], [-5.446, 7.484, 25.38], [-8.747, 10.786, 25.38], [-0.163, 6.164, 25.38], [-7.427, 5.503, 25.38], [-10.728, 8.805, 25.38]]}, "structure_relaxed_by_DFT": {"cell_angstrom": [[3.962, 3.962, 0.0], [-11.886, 7.924, 0.0], [0.0, 0.0, 30.88]], "elements": ["K", "K", "K", "K", "K", "F", "F", "F", "F", "F", "Mg", "Mg", "Mg", "Mg", "Mg", "F", "F", "F", "F", "F", "F", "F", "F", "F", "F", "K", "K", "K", "K", "K", "F", "F", "F", "F", "F", "Mg", "Mg", "Mg", "Mg", "Mg", "F", "F", "F", "F", "F", "F", "F", "F", "F", "F", "K", "K", "K", "K", "K", "F", "F", "F", "F", "F", "Mg", "Mg", "Mg", "Mg", "Mg", "F", "F", "F", "F", "F", "F", "F", "F", "F", "F", "Cu", "Cu", "Cu", "Cu", "Cu", "Cu", "Au", "Au", "Au", "Au", "Au", "Au", "Cu", "Cu", "Cu", "Cu", "Cu", "Cu", "Au", "Au", "Au", "Au", "Au", "Au", "Cu", "Cu", "Cu", "Cu", "Cu", "Cu", "Au", "Au", "Au", "Au", "Au", "Au", "Cu", "Cu", "Cu", "Cu", "Cu", "Cu", "Au", "Au", "Au", "Au", "Au", "Au"], "positions_angstrom": [[-7.927, 7.929, 15.364], [-3.966, 3.968, 15.341], [-3.96, 7.924, 15.381], [-11.879, 7.919, 15.354], [0.001, 3.964, 15.387], [-5.919, 5.922, 15.498], [-1.997, 2.002, 15.52], [-1.98, 5.941, 15.462], [-5.967, 9.931, 15.472], [1.998, 1.964, 15.47], [-5.941, 5.942, 13.51], [-1.982, 1.984, 13.518], [-1.98, 5.943, 13.498], [-5.944, 9.907, 13.502], [1.981, 1.982, 13.502], [-7.922, 5.943, 13.491], [0.003, 5.942, 13.476], [-3.962, 5.946, 13.467], [-7.925, 9.907, 13.457], [-0.004, 1.984, 13.492], [-5.941, 7.923, 13.49], [-1.978, 3.96, 13.474], [-1.982, 7.925, 13.468], [-9.905, 7.926, 13.456], [1.979, 3.967, 13.494], [-7.923, 7.924, 11.497], [-3.961, 3.962, 11.495], [-3.962, 7.925, 11.498], [-0.002, 0.002, 11.496], [0.0, 3.962, 11.499], [-5.947, 5.947, 11.512], [-1.978, 1.978, 11.515], [-1.978, 5.942, 11.508], [-5.936, 9.899, 11.509], [1.973, 1.99, 11.509], [-5.943, 5.943, 9.528], [-1.981, 1.981, 9.528], [-1.981, 5.943, 9.528], [-5.943, 9.905, 9.528], [1.981, 1.981, 9.528], [-7.924, 5.943, 9.528], [0.0, 5.943, 9.528], [-3.962, 5.943, 9.528], [-7.924, 9.905, 9.528], [0.0, 1.981, 9.528], [-5.943, 7.924, 9.528], [-1.981, 3.962, 9.528], [-5.943, 3.962, 9.528], [-9.905, 7.924, 9.528], [1.981, 3.962, 9.528], [-7.924, 7.924, 7.5], [-3.962, 3.962, 7.5], [-3.962, 7.924, 7.5], [0.0, 0.0, 7.5], [0.0, 3.962, 7.5], [-5.943, 5.943, 7.549], [-1.981, 1.981, 7.549], [-1.981, 5.943, 7.549], [-5.943, 9.905, 7.549], [-9.905, 9.905, 7.549], [-5.943, 5.943, 5.614], [-1.981, 1.981, 5.614], [-1.981, 5.943, 5.614], [-5.943, 9.905, 5.614], [-9.905, 9.905, 5.614], [-7.924, 5.943, 5.5], [0.0, 5.943, 5.5], [-3.962, 5.943, 5.5], [-7.924, 9.905, 5.5], [0.0, 1.981, 5.5], [-5.943, 7.924, 5.5], [-1.981, 3.962, 5.5], [-5.943, 3.962, 5.5], [-9.905, 7.924, 5.5], [1.981, 3.962, 5.5], [-2.075, 2.129, 18.401], [-5.382, 5.436, 18.465], [-8.668, 8.722, 18.568], [-0.077, 4.093, 18.596], [-3.377, 7.394, 18.585], [-6.683, 10.7, 18.518], [0.534, 1.503, 18.459], [-2.768, 4.806, 18.458], [-6.067, 8.104, 18.463], [2.514, 3.482, 18.464], [-0.788, 6.784, 18.464], [-8.048, 6.121, 18.464], [-0.82, 0.878, 20.674], [-4.121, 4.179, 20.674], [-7.422, 7.478, 20.683], [1.165, 2.852, 20.688], [-2.133, 6.149, 20.689], [-5.438, 9.456, 20.684], [-1.492, 3.508, 20.703], [-4.79, 6.814, 20.711], [-8.086, 10.126, 20.715], [0.508, 5.506, 20.704], [-6.76, 4.843, 20.712], [-10.074, 8.14, 20.714], [-2.838, 2.888, 22.894], [-6.14, 6.19, 22.894], [-9.442, 9.491, 22.894], [-0.857, 4.869, 22.894], [-4.159, 8.171, 22.894], [-7.461, 11.472, 22.894], [-0.197, 2.228, 22.894], [-3.499, 5.529, 22.894], [-6.8, 8.831, 22.894], [1.784, 4.209, 22.894], [-1.518, 7.51, 22.894], [-8.781, 6.85, 22.894], [-1.539, 1.589, 25.11], [-4.841, 4.891, 25.11], [-8.143, 8.192, 25.11], [0.442, 3.57, 25.11], [-2.86, 6.872, 25.11], [-6.162, 10.173, 25.11], [-2.2, 4.23, 25.11], [-5.501, 7.532, 25.11], [-8.803, 10.834, 25.11], [-0.218, 6.211, 25.11], [-7.482, 5.551, 25.11], [-10.784, 8.853, 25.11]]}, "run_times": ["search of a film's placings with PET-MAD (123 atoms): 63 s on 16 vCPUs (AMD EPYC).", "r²SCAN+rVV10 relaxation of a slab, 5 runs (48 to 123 atoms): 41 to 319 s each on 16 vCPUs (AMD EPYC, Intel Xeon).", "r²SCAN+rVV10 relaxation of a joined cell (123 atoms): 587 s on 16 vCPUs (Intel Xeon).", "r²SCAN+rVV10 relaxation of a bare slab, 2 runs (75 atoms): 80 to 92 s each on 16 vCPUs (AMD EPYC).", "r²SCAN+rVV10 relaxation of a bare film in the DFT code, 2 runs (48 atoms): 153 to 232 s each on 16 vCPUs (Intel Xeon).", "r²SCAN+rVV10 single point of a crystal (5 atoms): 4 s on 16 vCPUs (AMD EPYC).", "HSE06 single point of a crystal (5 atoms): 10 s on 16 vCPUs (AMD EPYC).", "r²SCAN+rVV10 single point of a joined cell (123 atoms): 115 s on 16 vCPUs (AMD EPYC)."]}